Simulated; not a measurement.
{"formula": "La3NiCu", "space_group": "C2/m", "property": "electric field gradients and quadrupole couplings", "method": {"name": "r²SCAN", "program": "our DFT code", "known_error": "In our tests on 74 crystals, none a known magnet or with a U, 83 quadrupole couplings lay typically 10% from the measured ones, but small ones can be far off, and in four salts with nearly degenerate d orbitals Fe's Mössbauer splittings were mostly 1.6 to 3 times too large."}, "notes": ["The gradients are for atoms at rest. Vzz is the tensor's principal value of largest size. A coupling is the size of eQVzz/h, for the isotope's tabulated quadrupole moment Q (Stone, IAEA, INDC(NDS)-0833, 2021). A site's number counts its element's sites in the structure's order.", "The gradient at Ni is less sure than the known error says. In our repeats of gradients over 0.3 × 10²¹ V/m² that passed our other checks, our DFT code's and VASP's sizes differed by over a quarter at 17 of 48 sites of Ni and 12 of 44 of Ir, against 4% of all others.", "At La1, La2, La3 and Ni, a coarser mesh of k-points may change the gradient by up to a quarter, or by 0.04 × 10²¹ V/m² where it is small.", "The gradients are those of the magnetic state, whose order, uneven filling of the orbitals or slight distortion can give a site a gradient or an asymmetry that the structure's symmetry forbids. Where it makes a site's atoms differ, the largest is given. An NQR line leaves out the hyperfine field of that order, which would split it."], "caution": "Some of these results are doubtful; see the notes after them.", "structure": {"cell": {"a": 11.017, "b": 6.771, "c": 7.788, "beta": 111.18}, "sites": [["La", "4i", 0.0078, 0, 0.2382], ["La", "4i", 0.3128, 0, 0.1461], ["La", "4i", 0.3145, 0, 0.6703], ["Ni", "4g", 0, 0.3096, 0], ["Cu", "4h", 0, 0.314, 0.5]], "relaxed_in": "r²SCAN", "starting_structure": "a calculated one from the Alexandria database"}, "values": {"sites": {"La1": {"Vzz_1e21_V_per_m2": 9.46, "asymmetry": 0.45, "isotope": "139La", "quadrupole_coupling_size_MHz": 47.1, "highest_NQR_line_MHz": 9.89}, "La2": {"Vzz_1e21_V_per_m2": -2.46, "asymmetry": 0.86, "isotope": "139La", "quadrupole_coupling_size_MHz": 12.3, "highest_NQR_line_MHz": 2.42}, "La3": {"Vzz_1e21_V_per_m2": 0.79, "asymmetry": 0.06, "isotope": "139La", "quadrupole_coupling_size_MHz": 3.95, "highest_NQR_line_MHz": 0.847}, "Ni": {"Vzz_1e21_V_per_m2": 6.59, "asymmetry": 0.21, "isotope": "61Ni", "quadrupole_coupling_size_MHz": 25.8, "highest_NQR_line_MHz": 13.0}, "Cu": {"Vzz_1e21_V_per_m2": 5.33, "asymmetry": 0.0, "Vzz_axis": "along c", "isotope": "63Cu", "quadrupole_coupling_size_MHz": 28.4, "highest_NQR_line_MHz": 14.2}}}, "ground_state": {"method": "r²SCAN", "program": "our DFT code", "energy_above_hull_meV_per_atom": 47, "magnetic_order": "ferromagnetic", "kind_of_order_is_decided_in_this_method": false}, "notes_on_the_results": {"notes": ["By Löwdin's projections, Cu's d orbitals hold 9.69 electrons, and dxy + dx²−y² − (dxz + dyz)/2 − dz² is +0.02, with z along the axis of Vzz. These counts move charge from anions to cations, so they compare only between sites with like neighbours, and to about 0.03 electron. A positive imbalance makes Vzz more positive, but uneven p orbitals, which aren't counted, often outweigh it.", "Where the asymmetry is near 1, Vzz's sign and axis say little.", "The remaining notes are on the crystal's structure and ground state.", "The magnetic order is undecided, since the lowest states are too close to rank with confidence. DFT often gives a metal weak moments that the real one lacks, so this one's may not be real."]}, "run_times": {"this_property": ["Our DFT code, r²SCAN single point with electric field gradients, 2 runs (10 atoms, spin-polarised): 2.3 min (672 k-points) and 5.0 min (1,536 k-points) on 16 vCPUs (AMD EPYC).", "Our DFT code, r²SCAN single point (10 atoms, 360 k-points, spin-polarised): 90 s on 16 vCPUs (AMD EPYC).", "Together these used 2.3 vCPU-hours."]}}